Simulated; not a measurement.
{"material": "amorphous SiO₂/largely crystalline HfO₂ with an oxide layer of 75% Lu and 25% Rb", "family": "dipole layers between amorphous silica and largely crystalline hafnia", "design": {"dopant": "Rb", "codopant": "Lu", "share": 75}, "added_cations_1e14_per_cm2": {"Lu": 5.44, "Rb": 1.81}, "method": "Learned potentials made this structure. NEP89 quenched the two films, and PET-MAD relaxed them, and then, with every mass set to 25 u, melted the middle of the stack at 5000 K, held it at 3200 K for 4.5 ps, cooled it to 1400 K in 9 ps and then to 100 K, and relaxed it. r²SCAN at 500 eV (PAW, Γ point, dipole correction) then relaxed it for up to 12 steps, towards 0.12 eV/Å. Atoms tagged 0 stayed where the potentials put them, and those tagged 2 moved as one body. The undoped stacks' and crystalline oxides' values were calculated beforehand in the DFT code, with the same PAW files. A threshold shift is the vacuum step of a blank, which is the same stack with a layer of HfO₂, less this stack's.", "check_against_measurements": "This method missed its check: for six elements, differences between mean shifts were 0.32 V off, where 0.25 was allowed and predicting no change gives 0.44. That supports a large change's direction, and not its size. The other quantities are unchecked. No measured shift was compared for Lu. No measured shift was compared for Rb.", "limits": "There is no silicon channel, gate metal or fixed charge, and the layer was put at the interface by hand. The potentials have no explicit long-range electrostatics. PET-MAD's energies favour large dipoles more than r²SCAN's do, so it probably exaggerates differences between layers. The slab's free faces can set its gap. The melt's height is fixed by an assumed volume for each oxide, which the added thickness mostly repeats.", "note": "This is one small glass. Its step scatters from glass to glass by 0.6 to 1.2 V, depending on the layer, so only the mean of many is a prediction. A state's shares are as the DFT code divides it among the atoms, and another division would give other shares.", "zero_of_the_shifts": "The blank only adds HfO₂ to HfO₂, which should shift nothing, yet its vacuum step lies 0.26 ± 0.05 V from that of the stack with no layer, for an unknown cause. So the zero of these shifts is unsure by about that much, and those from the blank were mostly more negative than the measured ones.", "threshold_shift_of_all_cells_V": {"mean": -0.663, "standard_error": 0.092, "cells": 127, "mean_from_the_stack_with_no_layer": -0.401}, "r2SCAN": {"vacuum_step_hafnia_less_silica_eV": -1.943, "slab_gap_eV": 3.968, "highest_filled_state_shares": {"O": 0.95, "Si": 0.04, "Hf": 0.0, "Rb": 0.0, "Lu": 0.0}, "lowest_empty_state_shares": {"O": 0.4, "Si": 0.0, "Hf": 0.6, "Rb": 0.0, "Lu": 0.0}, "threshold_shift_V": 0.574, "largest_force_left_eV_per_angstrom": 0.248, "dopants": {"Lu": {"effective_coordination_number": 4.71, "oxygen_bond_angstrom": 2.175, "share_of_its_oxygens_on_Si": 0.39, "share_of_its_oxygens_on_Hf": 0.65}, "Rb": {"effective_coordination_number": 4.83, "oxygen_bond_angstrom": 2.891, "share_of_its_oxygens_on_Si": 0.8, "share_of_its_oxygens_on_Hf": 0.3}}, "Si_O_Si_bridges": 44, "oxygens_on_one_Si": 9, "O_O_bonds": 0}, "structure_from_the_learned_potentials": {"cell_angstrom": [10.5, 10.5, 29.0], "elements": "O O Si O O O O Si Si O O Si O O O Si O O Si Si Si O O Si O O O Si O O Si Si O O O O O Si Si O O O Si Si O O Si O O Si O O O O O O O O O Si O Si Si O O O O Si Si O O Si Hf O O O Hf Hf O O O Hf O Hf O Hf Hf O O Hf Hf O O O O Hf O O O O Hf Hf O Hf Hf O O O O O O O O O Hf Hf Hf Hf O O O O O Hf O O Hf O O O O Hf O O O Hf Hf O O O Hf O O O Rb O O Lu O Lu Lu O O Lu O O Rb O O O Lu Lu", "tags": "100010111010110001101101111100110011101101010001000101011110010100001000112212121111212222222122211212122112112211121222122111111112122211221221111111111111111111", "positions_angstrom": [[9.57, 1.456, 11.111], [0.514, 7.755, 8.063], [7.578, 5.099, 6.102], [5.448, 2.96, 7.456], [10.396, 9.528, 10.668], [6.96, 9.418, 5.885], [0.772, 7.323, 12.017], [8.776, 1.527, 12.476], [3.01, 0.352, 9.693], [1.35, 4.02, 5.517], [4.424, 0.208, 13.966], [0.034, 3.964, 6.502], [1.424, 1.036, 9.886], [5.03, 2.31, 12.613], [3.249, 5.728, 5.748], [6.077, 6.374, 8.356], [7.47, 6.648, 5.528], [10.187, 6.003, 10.074], [10.405, 0.557, 10.048], [3.808, 7.034, 6.512], [6.238, 2.62, 11.59], [10.037, 5.104, 12.799], [5.039, 7.69, 5.683], [10.376, 8.711, 12.09], [1.715, 4.85, 11.373], [6.885, 9.482, 10.738], [6.248, 1.493, 10.453], [5.666, 5.603, 11.257], [6.71, 7.757, 7.789], [0.316, 5.029, 7.693], [6.038, 0.037, 9.73], [3.794, 1.256, 12.829], [4.504, 6.445, 7.886], [2.979, 3.756, 7.589], [7.861, 0.198, 12.851], [2.592, 2.072, 13.581], [9.731, 1.754, 13.725], [4.164, 3.02, 8.413], [0.343, 5.753, 11.586], [8.775, 8.225, 12.252], [4.05, 3.232, 5.265], [3.866, 3.906, 9.774], [5.555, 2.891, 5.85], [2.696, 3.018, 14.933], [9.461, 0.794, 8.696], [3.743, 1.508, 8.821], [9.966, 0.881, 7.166], [4.551, 9.931, 9.775], [0.534, 10.145, 6.854], [2.902, 4.169, 5.998], [2.411, 9.718, 8.593], [6.233, 6.386, 9.951], [6.595, 4.036, 5.338], [6.555, 8.736, 13.491], [0.008, 2.388, 6.89], [7.634, 2.667, 12.426], [2.148, 6.062, 9.197], [4.044, 5.897, 11.206], [3.268, 0.582, 11.462], [0.559, 6.25, 8.704], [9.084, 4.483, 5.936], [7.476, 9.206, 12.222], [1.488, 8.949, 7.507], [6.124, 4.088, 10.992], [8.576, 0.774, 6.356], [6.12, 1.372, 5.674], [6.996, 5.216, 7.637], [7.029, 0.372, 6.611], [2.915, 5.132, 10.294], [2.605, 8.134, 6.622], [6.599, 0.377, 8.235], [6.583, 7.89, 6.164], [6.766, 10.386, 14.947], [5.5, 3.41, 17.991], [6.425, 5.57, 23.727], [1.506, 0.322, 21.921], [4.043, 3.863, 19.4], [2.617, 9.068, 22.203], [8.31, 0.332, 18.03], [9.282, 3.82, 21.722], [2.597, 3.948, 18.061], [1.034, 2.404, 17.558], [7.888, 7.522, 18.046], [9.392, 3.937, 19.559], [3.982, 2.072, 23.691], [1.513, 9.021, 18.14], [0.03, 0.318, 23.308], [4.036, 0.322, 21.727], [9.231, 2.071, 23.682], [2.62, 2.071, 22.212], [7.866, 5.569, 22.199], [9.229, 5.574, 23.678], [6.426, 9.064, 23.728], [3.345, 2.013, 19.965], [1.173, 2.07, 23.735], [5.281, 0.316, 23.312], [4.033, 3.818, 21.728], [0.253, 7.296, 17.945], [0.098, 4.25, 17.842], [6.752, 3.817, 21.92], [4.028, 7.272, 19.639], [5.28, 7.316, 23.305], [2.81, 9.02, 20.094], [5.28, 3.818, 23.313], [7.868, 2.068, 22.205], [2.783, 5.533, 20.091], [10.227, 2.115, 16.161], [1.503, 3.82, 21.922], [8.085, 5.617, 20.01], [5.196, 5.67, 19.369], [9.28, 7.318, 21.716], [6.753, 0.318, 21.918], [0.555, 0.349, 17.962], [2.81, 7.237, 18.039], [7.118, 2.054, 18.062], [0.028, 3.819, 23.311], [6.935, 9.3, 18.234], [2.616, 5.571, 22.205], [1.172, 5.572, 23.729], [9.284, 0.323, 21.72], [8.08, 9.145, 20.047], [4.031, 7.317, 21.721], [6.425, 2.066, 23.731], [4.15, 0.15, 19.646], [8.107, 2.126, 19.994], [0.088, 5.663, 19.969], [9.643, 0.41, 19.567], [6.748, 1.73, 15.98], [5.869, 0.683, 18.85], [7.931, 4.562, 14.759], [8.069, 3.836, 17.967], [0.028, 7.319, 23.303], [0.102, 9.092, 19.714], [1.499, 7.32, 21.911], [3.983, 9.067, 23.678], [7.866, 9.068, 22.197], [1.408, 5.656, 18.494], [3.207, 10.285, 17.981], [6.75, 7.318, 21.91], [1.174, 9.066, 23.728], [9.368, 7.404, 19.559], [9.232, 9.07, 23.673], [3.981, 5.572, 23.683], [8.474, 9.74, 15.486], [2.154, 6.607, 14.664], [6.145, 6.126, 12.682], [2.594, 1.851, 16.15], [10.387, 0.089, 15.208], [1.439, 4.007, 15.099], [7.26, 6.515, 14.342], [9.873, 3.712, 14.52], [4.09, 3.79, 14.969], [0.323, 9.561, 13.36], [6.035, 3.806, 15.59], [5.745, 9.563, 16.43], [6.167, 5.927, 16.07], [3.929, 8.452, 12.022], [0.142, 2.255, 19.497], [5.346, 8.733, 19.323], [1.676, 9.344, 16.041], [6.854, 5.611, 18.106], [3.507, 10.406, 15.944]]}, "structure_after_r2SCAN": {"cell_angstrom": [10.5, 10.5, 29.0], "elements": "O O Si O O O O Si Si O O Si O O O Si O O Si Si Si O O Si O O O Si O O Si Si O O O O O Si Si O O O Si Si O O Si O O Si O O O O O O O O O Si O Si Si O O O O Si Si O O Si Hf O O O Hf Hf O O O Hf O Hf O Hf Hf O O Hf Hf O O O O Hf O O O O Hf Hf O Hf Hf O O O O O O O O O Hf Hf Hf Hf O O O O O Hf O O Hf O O O O Hf O O O Hf Hf O O O Hf O O O Rb O O Lu O Lu Lu O O Lu O O Rb O O O Lu Lu", "tags": "100010111010110001101101111100110011101101010001000101011110010100001000112212121111212222222122211212122112112211121222122111111112122211221221111111111111111111", "positions_angstrom": [[9.529, 1.582, 11.071], [0.514, 7.755, 8.063], [7.578, 5.099, 6.102], [5.448, 2.96, 7.456], [10.304, 9.607, 10.719], [6.96, 9.418, 5.885], [0.708, 7.415, 12.016], [8.681, 1.586, 12.406], [2.971, 0.369, 9.656], [1.35, 4.02, 5.517], [4.502, 0.419, 13.704], [0.034, 3.964, 6.502], [1.378, 1.053, 9.82], [4.847, 2.567, 12.313], [3.249, 5.728, 5.748], [6.077, 6.374, 8.356], [7.47, 6.648, 5.528], [10.18, 6.05, 10.053], [10.364, 0.615, 10.056], [3.808, 7.034, 6.512], [6.184, 2.683, 11.42], [9.91, 5.166, 12.658], [5.039, 7.69, 5.683], [10.259, 8.757, 12.119], [1.715, 4.948, 11.401], [6.92, 9.433, 10.566], [6.238, 1.437, 10.441], [5.712, 5.58, 11.178], [6.71, 7.757, 7.789], [0.316, 5.029, 7.693], [6.006, 0.001, 9.68], [3.739, 1.414, 12.616], [4.504, 6.445, 7.886], [2.979, 3.756, 7.589], [7.809, 0.202, 12.688], [2.529, 2.154, 13.417], [9.559, 1.825, 13.699], [4.164, 3.02, 8.413], [0.324, 5.84, 11.561], [8.666, 8.189, 12.231], [4.05, 3.232, 5.265], [3.819, 3.879, 9.787], [5.555, 2.891, 5.85], [2.678, 3.237, 14.669], [9.461, 0.794, 8.696], [3.743, 1.508, 8.821], [9.966, 0.881, 7.166], [4.522, 9.92, 9.771], [0.534, 10.145, 6.854], [2.902, 4.169, 5.998], [2.411, 9.718, 8.593], [6.256, 6.473, 9.946], [6.595, 4.036, 5.338], [6.383, 8.784, 13.26], [0.008, 2.388, 6.89], [7.472, 2.677, 12.423], [2.152, 6.066, 9.192], [4.093, 5.878, 11.174], [3.177, 0.6, 11.372], [0.559, 6.25, 8.704], [9.084, 4.483, 5.936], [7.402, 9.212, 12.072], [1.488, 8.949, 7.507], [6.214, 4.11, 10.714], [8.576, 0.774, 6.356], [6.12, 1.372, 5.674], [6.996, 5.216, 7.637], [7.029, 0.372, 6.611], [2.912, 5.142, 10.3], [2.605, 8.134, 6.622], [6.599, 0.377, 8.235], [6.583, 7.89, 6.164], [6.512, 10.564, 14.628], [5.505, 3.701, 17.58], [6.364, 5.87, 23.299], [1.445, 0.622, 21.493], [4.027, 4.166, 18.972], [2.556, 9.368, 21.775], [8.344, 0.645, 17.594], [9.222, 4.12, 21.294], [2.612, 4.31, 17.637], [1.086, 2.672, 17.314], [7.835, 7.763, 17.626], [9.365, 4.218, 19.164], [3.921, 2.372, 23.263], [1.484, 9.282, 17.859], [-0.031, 0.618, 22.88], [3.975, 0.622, 21.299], [9.17, 2.371, 23.254], [2.559, 2.371, 21.784], [7.806, 5.869, 21.771], [9.168, 5.874, 23.25], [6.365, 9.364, 23.299], [3.314, 2.304, 19.499], [1.112, 2.37, 23.307], [5.22, 0.616, 22.884], [3.972, 4.118, 21.3], [0.196, 7.592, 17.581], [0.11, 4.506, 17.492], [6.691, 4.117, 21.492], [4.037, 7.573, 19.221], [5.219, 7.616, 22.877], [2.791, 9.302, 19.687], [5.22, 4.117, 22.885], [7.807, 2.368, 21.777], [2.744, 5.838, 19.68], [10.235, 2.327, 15.991], [1.442, 4.119, 21.494], [8.032, 5.897, 19.602], [5.17, 5.956, 18.962], [9.219, 7.618, 21.288], [6.692, 0.618, 21.49], [0.536, 0.603, 17.673], [2.789, 7.527, 17.64], [7.113, 2.334, 17.65], [-0.033, 4.119, 22.882], [6.952, 9.578, 17.68], [2.556, 5.871, 21.777], [1.111, 5.872, 23.301], [9.223, 0.623, 21.292], [8.025, 9.452, 19.584], [3.97, 7.617, 21.293], [6.364, 2.366, 23.303], [4.174, 0.427, 19.218], [8.05, 2.411, 19.588], [0.036, 5.954, 19.584], [9.592, 0.677, 19.194], [6.688, 1.93, 15.583], [5.882, 0.948, 18.407], [8.035, 4.823, 14.69], [8.081, 4.1, 17.567], [-0.033, 7.619, 22.874], [0.05, 9.351, 19.387], [1.438, 7.62, 21.482], [3.922, 9.367, 23.249], [7.806, 9.368, 21.769], [1.359, 5.96, 18.117], [3.152, 10.587, 17.62], [6.69, 7.618, 21.482], [1.113, 9.366, 23.299], [9.293, 7.684, 19.147], [9.171, 9.37, 23.245], [3.92, 5.872, 23.255], [8.086, 9.766, 15.469], [3.174, 6.599, 14.837], [6.211, 5.94, 12.648], [2.638, 2.151, 15.938], [10.108, 0.219, 15.235], [1.453, 4.247, 14.823], [7.401, 6.742, 14.117], [9.877, 3.865, 14.394], [4.071, 4.006, 14.6], [0.04, 9.642, 13.4], [6.063, 4.025, 15.118], [5.458, 9.804, 16.088], [6.054, 6.163, 15.684], [3.663, 8.437, 11.872], [0.111, 2.535, 19.189], [5.332, 9.012, 18.834], [1.53, 9.602, 15.78], [6.82, 5.833, 17.688], [3.329, 10.649, 15.582]]}, "run_times": ["melt and quench of 2 cells with the learned potential PET-MAD, 64 runs (162 atoms): 2,003 to 5,338 s each on 4 vCPUs (AMD EPYC, Intel Xeon).", "r²SCAN relaxation, 128 runs (162 atoms): 145 to 901 s each on 16 vCPUs (AMD EPYC, Intel Xeon).", "HSE06 single point, 4 runs (162 atoms): 586 to 920 s each on 16 vCPUs (AMD EPYC, Intel Xeon)."]}